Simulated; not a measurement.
{"formula": "Nb11Co4Ir9", "space_group": "Cmmm", "property": "Bader charges", "method": {"name": "r²SCAN, with Bader's analysis of the density", "program": "our DFT code", "known_error": "In our tests on over 100 crystals, our DFT code's and VASP's mean charges of an element differed by 0.01 e in the median, and by about 0.3 e at most, in perchlorates, where our DFT code's match a calculation with all the electrons."}, "notes": ["Sites are numbered by element in the order of the structure's list, and are given only where an element's atoms differ by 0.05 e or more.", "A Bader charge is not an oxidation state: in a salt it's usually smaller, and in an alloy it also counts how the atoms share the space.", "Our own script averages the atoms' charges, and gives any maximum of the density on a bond between two like atoms of a non-metal or metalloid to those atoms.", "Electrons between the atoms, as in an electride, count as an atom's unless the density has a maximum there.", "The values leave out spin–orbit coupling.", "The remaining notes are on the crystal's structure and ground state.", "r²SCAN puts the magnetic metals Cr, Fe and Co too low in energy beside many of their compounds, so one that has been made can seem unstable, most of all where that element is among its competing phases.", "r²SCAN can give a metal moments that are too large, or that the real one lacks, and can choose the wrong order."], "values": {"mean_charges_e": {"Nb": 1.3, "Co": -0.67, "Ir": -1.29}, "charges_of_unlike_sites_e": {"Nb1": 1.49, "Nb2": 1.36, "Nb3": 1.08, "Nb4": 1.34, "Nb5": 1.3, "Ir1": -1.12, "Ir2": -1.28, "Ir3": -1.34}, "mean_basin_volumes_Å3": {"Nb": 12.5, "Co": 12.5, "Ir": 19.6}}, "structure": {"cell": {"a": 12.14, "b": 20.104, "c": 2.979}, "sites": [["Nb", "2a", 0, 0, 0], ["Nb", "4g", 0.2954, 0, 0], ["Nb", "4i", 0, 0.1727, 0], ["Nb", "4i", 0, 0.3732, 0], ["Nb", "8p", 0.2215, 0.1721, 0], ["Co", "8q", 0.1566, 0.4041, 0.5], ["Ir", "2c", 0.5, 0, 0.5], ["Ir", "8q", 0.1155, 0.2719, 0.5], ["Ir", "8q", 0.129, 0.0741, 0.5]], "relaxed_in": "r²SCAN", "starting_structure": "a calculated one from the Alexandria database"}, "ground_state": {"method": "r²SCAN", "program": "our DFT code", "energy_above_hull_meV_per_atom": 25, "magnetic_order": "antiferromagnetic"}, "run_times": {"this_property": ["Our DFT code, r²SCAN single point with Bader charges (48 atoms, 132 k-points, spin-polarised): 8.1 min on 16 vCPUs (Intel Xeon)."]}}